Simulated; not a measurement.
{"formula": "Pr(HCO2)3", "space_group": "R3m", "property": "elastic stiffness", "method": {"name": "r²SCAN, from the stresses under strains of about 1% with the atoms relaxed, at 0 K", "program": "our DFT code", "known_error": "In our tests of r²SCAN on semiconductors and insulators without moments, the bulk modulus was typically 6% from the measured one (167 crystals), and the shear modulus 4%, mostly too high (57)."}, "notes": ["The constants are the independent ones, in Voigt's notation, with x along a and y in the plane of a and b.", "The first three moduli are a polycrystal's, as Hill's means of Reuss's and Voigt's bounds, and they give the sound speeds and the Debye temperature. The hydrostatic bulk modulus is a single crystal's, in the limit of zero pressure. The minimum conductivity is Cahill's estimate of what vibrations alone would carry in the same solid fully disordered, at high temperature, and isn't the crystal's.", "Cahill's estimate counts every atom, as if the stiff vibrations within a molecule carried heat like the rest, so it may be far too high.", "An elastically stable crystal can still have unstable vibrations.", "With 4f held in the core, any softening from those electrons' order or their response to a strain is left out. In our tests on 19 such crystals of trivalent lanthanides, eight of them elements, the bulk modulus was typically 4% from the measured one.", "The remaining notes are on the crystal's structure and ground state.", "Pr is calculated as trivalent, with its 4f electrons held in the core, so their moment and levels are left out. Its PAW file is pslibrary's, regenerated with an added f projector that was set by agreement with VASP.", "Pr's filled 4f level can really lie above the anions' bands, and narrow the gap greatly.", "The gap in r²SCAN is usually too narrow, unless a real 4f level lies inside it."], "structure": {"cell": {"a": 10.645, "c": 4.115}, "sites": [["Pr", "3a", 0, 0, 0], ["H", "9b", 0.1613, 0.8387, 0.4599], ["C", "9b", 0.1803, 0.8197, 0.207], ["O", "9b", 0.1345, 0.8655, 0.9827], ["O", "9b", 0.2483, 0.7517, 0.1633]], "relaxed_in": "r²SCAN", "starting_structure": "a measured one from the Crystallography Open Database"}, "values": {"bulk_modulus_GPa": 80.9, "shear_modulus_GPa": 31.6, "young_modulus_GPa": 84.0, "poisson_ratio": 0.33, "elastically_stable": true, "elastic_constants_GPa": {"C11": 131, "C12": 67.2, "C13": 52.3, "C33": 125, "C44": 31.2, "C14": -9.6}, "density_g_per_cm3": 3.4, "hydrostatic_bulk_modulus_GPa": 80.6, "bulk_modulus_bounds_GPa": [80.6, 81.1], "shear_modulus_bounds_GPa": [30.2, 33.1], "universal_anisotropy_index": 0.48, "bulk_over_shear_modulus": 2.55, "young_moduli_along_x_y_z_GPa": [83.6, 83.6, 97.2], "linear_compressibilities_along_x_y_z_per_TPa": [3.78, 3.78, 4.84], "longitudinal_sound_speed_km_per_s": 6.01, "transverse_sound_speed_km_per_s": 3.05, "mean_sound_speed_km_per_s": 3.42, "debye_temperature_K": 467, "minimum_lattice_thermal_conductivity_W_per_m_K": 1.4}, "ground_state": {"method": "r²SCAN", "program": "our DFT code", "energy_above_hull_meV_per_atom": 120, "magnetic_order_without_4f_moments": "none"}, "run_times": {"this_property": ["Our DFT code, r²SCAN relaxation in a fixed cell for the elastic constants, 4 runs (13 atoms, 175 k-points): from 8 s to 19 s (both of those: 5 steps) on 16 vCPUs (AMD EPYC), summing to 60 s.", "Our DFT code, r²SCAN relaxation in a fixed cell for the elastic constants (13 atoms, 175 k-points, 3 steps): 13 s on 4 vCPUs (AMD EPYC).", "Together these used 17 vCPU-minutes."]}}